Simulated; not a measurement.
{"formula": "AlGeSe3", "space_group": "P-31m", "property": "spin–orbit splittings at the band edges", "method": {"name": "r²SCAN with spin–orbit coupling", "program": "dft", "known_error": "In our tests on 11 semiconductors with no atom heavier than tellurium, r²SCAN's split-off energies were typically 5% under the measured ones (in Carrier and Wei, arXiv:cond-mat/0403409), while its gaps are usually too narrow, and its spin splittings have had only one test against measurement (Sakano et al., arXiv:1205.3005)."}, "notes": ["The bands, and so the gap, were made self-consistent with spin–orbit coupling, with no atom moved.", "The crystal has an inversion, which with time reversal keeps every level twofold, so no band's spins are split.", "Coordinates of k are in the reciprocal axes of the conventional cell.", "The remaining notes are on the crystal's structure and ground state.", "The gap in r²SCAN+rVV10 is typically 20 to 30% too narrow, by our tests."], "values": {"r²SCAN_gap_without_the_coupling_eV": 1.7, "r²SCAN_gap_with_the_coupling_eV": 1.7, "valence_top_at": "near k = (0.23, 0.21, 0.12)", "conduction_bottom_at": "Γ", "valence_spin_splitting_meV": 0, "valence_spin_splitting_coefficient_α_eV_Å": 0, "conduction_spin_splitting_meV": 0, "conduction_spin_splitting_coefficient_α_eV_Å": 0}, "structure": {"cell": {"a": 6.364, "c": 6.694}, "sites": [["Al", "2c", "1/3", "2/3", 0], ["Ge", "2e", 0, 0, 0.174], ["Se", "6k", 0.3641, 0, 0.2441]], "relaxed_in": "r²SCAN+rVV10", "starting_structure": "a calculated one, made by putting other elements into a structure from the Materials Project or the Crystallography Open Database and relaxing it with the learned potential PET-OMat"}, "ground_state": {"method": "r²SCAN+rVV10", "program": "dft", "energy_above_hull_meV_per_atom": 12, "magnetic_order": "none"}, "notes_on_the_results": {"notes": ["Without the coupling, neither edge is a threefold level that lies clear of the other bands, so no split-off energy is given."]}, "run_times": {"this_property": ["r²SCAN single point, 2 runs (10 atoms): 4 s (4×4×4 k-mesh) and 13 s (192 k-points) on 4 vCPUs (Intel Xeon 6975P-C).", "r²SCAN single point with band energies, 3 runs (10 atoms, 4×4×4 k-mesh): from 12 s (bands at 55 k-points) to 23 s (bands at 12 k-points) on 4 vCPUs (Intel Xeon), summing to 56 s.", "r²SCAN+SOC single point with band energies (10 atoms, 4×4×4 k-mesh, with a search for the band edges over many further k-points): 19 s on 16 vCPUs (Intel Xeon).", "Together these used 9.9 vCPU-minutes."]}}